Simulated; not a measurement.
{"formula": "Ba3AuSi2", "space_group": "P2_1/c", "property": "Mössbauer parameters", "of": {"nucleus": "197Au"}, "method": {"name": "r²SCAN", "program": "dft", "known_error": "Those of linear gold(I) were 11 to 38% too small, and those of square-planar gold(III) up to 1.9 mm/s off, most of all where the measured one is near zero. These runs use the DFT code's usual PAW data, as the ground state did."}, "notes": ["The hyperfine field rests on the calculated magnetic order, leaves out its orbital and dipolar parts, which can be as large, and isn't given as a value. It has hardly been tested at this nucleus, and may be several times off.", "Spin–orbit coupling is left out, which can move the gradients at and beside Au. In our tests it moved some heavy elements' by next to nothing, and Bi's in Bi₂Se₃ by over half.", "The gradients are those of the magnetic state, whose order, uneven filling of the orbitals or slight distortion can give a site a gradient or an asymmetry that the structure's symmetry forbids.", "The line was fitted to shifts from −1.47 to +2.45 mm/s, so one outside that range may be further off."], "caution": "The crystal's structure or ground state is in some doubt; see the notes after the results.", "values": {"sites": {"Au": {"isomer_shift_mm_per_s": null, "quadrupole_splitting_mm_per_s": -5.37, "Vzz_1e21_V_per_m2": -49.0, "asymmetry": 0.46, "Vzz_axis": "towards a neighbouring Si", "contact_hyperfine_field_T": null}}}, "structure": {"cell": {"a": 6.614, "b": 11.223, "c": 11.22, "beta": 107.28}, "sites": [["Ba", "4e", 0.1776, 0.2283, 0.347], ["Ba", "4e", 0.209, 0.6163, 0.9678], ["Ba", "4e", 0.2852, 0.5161, 0.6002], ["Au", "4e", 0.3876, 0.7104, 0.2772], ["Si", "4e", 0.1971, 0.5139, 0.2676], ["Si", "4e", 0.358, 0.1226, 0.6445]], "relaxed_in": "r²SCAN", "starting_structure": "a calculated one from the Alexandria database"}, "ground_state": {"method": "r²SCAN", "program": "dft", "energy_above_hull_meV_per_atom": 83, "magnetic_order": "ferromagnetic", "kind_of_order_is_decided_in_this_method": false}, "notes_on_the_results": {"notes": ["The parameters are for atoms at rest. Velocities are for the γ ray of 77.3 keV. The splitting has the sign of eQVzz, for the ground level's tabulated quadrupole moment Q of +547 mb (Stone, IAEA, INDC(NDS)-0833, 2021).", "At Au the isomer shift comes out as +5.47 mm/s.", "At Au the calculation gives a contact hyperfine field of −11.2 T, counted as positive along the crystal's net spin moment.", "By Löwdin's projections in the DFT code, Au's d orbitals hold 9.62 electrons, and dxy + dx²−y² − (dxz + dyz)/2 − dz² is +0.12, with z along the axis of Vzz. These counts move charge from anions to cations, so they compare only between sites with like neighbours, and to about 0.03 electron. A positive imbalance makes Vzz more positive, but uneven p orbitals, which aren't counted, often outweigh it.", "The isomer shift is against a source in Pt, from the density at the nucleus by a straight line that is fitted to the measured shifts of 12 sites. It misses those by nearly a fifth of their range, so the shift isn't given as a value.", "The remaining notes are on the crystal's structure and ground state.", "The magnetic order is undecided, since the lowest states are too close to rank with confidence. DFT often gives a metal weak moments that the real one lacks, so this one's may not be real."]}, "run_times": {"this_property": ["r²SCAN single point with electric field gradients (24 atoms, 240 k-points, spin-polarised): 3.6 min on 16 vCPUs (Intel Xeon).", "r²SCAN single point with electric field gradients on a coarser k-mesh as a check (24 atoms, 144 k-points, spin-polarised): 2.0 min on 16 vCPUs (Intel Xeon).", "r²SCAN single point, 2 runs (24 atoms, 144 k-points, spin-polarised): 5.4 to 6.8 min each on 16 vCPUs (Intel Xeon).", "Together these used 4.7 vCPU-hours."]}}